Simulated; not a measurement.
{"formula": "PbSe", "space_group": "Fm-3m", "property": "a dopant's or impurity's charge states, levels and formation energy", "of": {"defect": "C on Se's site"}, "series": ["Guests on Se's site in PbSe (Fm-3m)", "C on Se's site in different crystals"], "results": {"r²SCAN+rVV10": {"method": {"name": "r²SCAN+rVV10 supercell at one k-point, searched from several starting structures in PBEsol, corrected for its size, and set against HSE06's band edges, with the energies of the states that are stable or nearly so from a larger supercell of 128 atoms at four k-points", "program": "VASP 6.6.1 for the supercells and the alignment of the band edges, and our DFT code for the host's permittivities, gap in HSE06 and competing phases, with our own scripts for the search, the relaxations and the size correction", "known_error": "As it's run here, against 16 measured levels of s and p elements on a site (12 in Si or Ge), this method was 0.09 eV off on average, or 7% of the gap (34% at worst), where guessing mid-gap is 31% off. That passed our mark. It gave no value for 2 more. For impurities of all sorts it missed our pass mark in Ge, since it lacked over a fifth of the levels and it often mistook the change from one guest to another: 29 levels were 24% of the gap off on average, and mostly too high. The tests of the method as it's run here weren't blind: the calculation, and our rules for which values count, were refined after results on those cases had been seen, though nothing was fitted to them. Formation energies were checked only for 8 interstitial 3d metals in Si, and were 0.43 eV (16%) from measured ones on average, and mostly too low.", "formation_energies": "They are VASP's, all raised by 0.02 eV, which is our DFT code's difference from it on single points at a charge of −2, each with its own elements. That is because VASP's PAW files here are lighter."}, "values": {"host_band_gap_in_HSE06_eV": 0.72, "stable_charges": [0, -1, -2], "further_charges_may_be_stable": true, "transition_levels": [{"charges": "0/-1", "rests_on": "a hydrogen-like model with r²SCAN's band mass", "above_valence_band_eV": 0.0, "below_conduction_band_eV": 0.72, "kind": "shallow acceptor"}, {"charges": "-1/-2", "rests_on": "a hydrogen-like model with r²SCAN's band mass", "above_valence_band_eV": 0.0, "below_conduction_band_eV": 0.72, "kind": "shallow acceptor"}], "formation_energy_with_fermi_level_at_valence_band_top_eV": {"0": 4.86, "-1": 4.86, "-2": 4.86}, "formation_energy_with_fermi_level_in_mid_gap_eV": 4.14, "growth_for_these_energies": {"favours_the_defect": "most", "chemical_potentials_from_elements_at_0_K_eV": {"C": 0.0, "Se": -1.33}, "in_equilibrium_with": ["elemental C", "elemental Pb"]}}, "bader_charges": {"method": "Bader's partition of r²SCAN+rVV10's density in our DFT code, on VASP's structures and spins, in units of e. They are usually much smaller than formal charges.", "by_the_cell's_charge": {"−2": {"guest": -1.38, "atom_that_it_replaces": -0.96, "nearest_neighbours": [{"element": "Pb", "count": 6, "mean_charge": 0.86, "in_the_perfect_crystal": 0.96}]}}}, "second_code": {"method": "Our DFT code repeated the stable states in r²SCAN+rVV10 as single points on VASP's structures and spins, with its own PAW files and its own energies of the elements. It then searched each for a lower electronic state, with the spin free and the atoms held. The structures, the band edges, any change in a larger supercell and any hydrogen-like estimate are taken from the first calculation, so those aren't checked.", "formation_energy_from_the_elements_in_mid_gap": {"VASP_eV": 5.45, "dft_eV": 5.47, "difference_as_percent": 0.4}, "search_by_charge": {"−2": "It found no state more than 0.05 eV lower."}}}, "HSE06": {"method": {"name": "HSE06 supercell at one k-point, with the atoms relaxed from where r²SCAN+rVV10 left them after a search in PBEsol, and corrected for its size, with r²SCAN+rVV10's changes of energy in a larger supercell of 128 atoms at four k-points", "program": "Our DFT code, after the semilocal runs in VASP 6.6.1, with our own scripts for the search, the relaxations and the size correction", "known_error": "As it's run here, against 18 measured levels of s and p elements on a site (13 in Si or Ge), this method was 0.08 eV off on average, or 9% of the gap (36% at worst), and mostly too high, where guessing mid-gap is 32% off. That passed our mark. For impurities of all sorts it missed our pass mark in Ge, since it lacked over a fifth of the levels and it often mistook the change from one guest to another: 30 levels were 24% of the gap off on average, and mostly too high. The tests of the method as it's run here weren't blind: the calculation, and our rules for which values count, were refined after results on those cases had been seen, though nothing was fitted to them."}, "values": {"host_band_gap_eV": 0.72, "stable_charges": [0, -1, -2], "further_charges_may_be_stable": true, "transition_levels": [{"charges": "0/-1", "rests_on": "a hydrogen-like model with r²SCAN's band mass", "above_valence_band_eV": 0.0, "below_conduction_band_eV": 0.72, "kind": "shallow acceptor"}, {"charges": "-1/-2", "rests_on": "a hydrogen-like model with r²SCAN's band mass", "above_valence_band_eV": 0.0, "below_conduction_band_eV": 0.72, "kind": "shallow acceptor"}]}}, "DD-RSH-CAM": {"method": {"name": "DD-RSH-CAM supercell at one k-point, with the atoms relaxed from where r²SCAN+rVV10 left them after a search in PBEsol, and corrected for its size, with r²SCAN+rVV10's changes of energy in a larger supercell of 128 atoms at four k-points", "program": "Our DFT code, after the semilocal runs in VASP 6.6.1, with our own scripts for the search, the relaxations and the size correction", "known_error": "As it's run here, against 16 measured levels of s and p elements on a site (13 in Si or Ge), this method was 0.10 eV off on average, or 10% of the gap (42% at worst), and mostly too high, where guessing mid-gap is 31% off. That passed our mark. It gave no value for 2 more. For impurities of all sorts it missed our pass mark in Ge, since it lacked over a fifth of the levels and it often mistook the change from one guest to another: 30 levels were 23% of the gap off on average, and mostly too high. The tests of the method as it's run here weren't blind: the calculation, and our rules for which values count, were refined after results on those cases had been seen, though nothing was fitted to them."}, "values": {"host_band_gap_eV": 0.54, "stable_charges": [0, -1, -2], "further_charges_may_be_stable": true, "transition_levels": [{"charges": "0/-1", "rests_on": "a hydrogen-like model with r²SCAN's band mass", "above_valence_band_eV": 0.0, "below_conduction_band_eV": 0.54, "kind": "shallow acceptor"}, {"charges": "-1/-2", "rests_on": "a hydrogen-like model with r²SCAN's band mass", "above_valence_band_eV": 0.0, "below_conduction_band_eV": 0.54, "kind": "shallow acceptor"}]}}}, "agreement": "The functionals r²SCAN+rVV10, HSE06 and DD-RSH-CAM agree that this defect can turn negative (an acceptor level), and that it is stable at a charge of 0, −1 and −2. A level counts here however deep it is, and needn't dope the crystal. Further charges may be stable in each. Of the levels that can be compared, (0/−1) differs most: r²SCAN+rVV10, HSE06 and DD-RSH-CAM make it shallow by the same hydrogen-like model, and differ by under 1% of the gap. These results aren't independent: the hybrids start from r²SCAN+rVV10's structures and spins, or from each other's, and try no other charge, and r²SCAN+rVV10 takes HSE06's band edges.", "formation_energy_from_the_elements_in_mid_gap": {"about": "The guest comes from its element at 0 K, and any atom that it replaces returns to its own, so no compound limits their chemical potentials. The Fermi level is in the middle of HSE06's gap, and each method has its own lowest charge there. The elements have r²SCAN's structures and magnetic orders in each method, but for weak moments and moves worth under 0.05 eV, and any change that r²SCAN found in a larger supercell is added in each. Unless it's noted otherwise, the r²SCAN and rev-vdW-DF2 values are VASP's, shifted by our DFT code's difference from it on single points in r²SCAN. The HSE06 value comes from the same code and supercells as its levels, with no dispersion forces. The rev-vdW-DF2 value comes from single points in VASP on r²SCAN's structures and spins, at each charge within 0.5 eV of the lowest in r²SCAN. HSE06's and rev-vdW-DF2's formation energies haven't been checked against measurements.", "r²SCAN+rVV10": {"program": "VASP, shifted towards our DFT code", "charge": -2, "energy_eV": 5.47}, "HSE06": {"program": "our DFT code", "charge": -2, "energy_eV": 5.64, "by_charge_with_fermi_level_at_valence_band_top_eV": {"−2": 6.36}}, "rev-vdW-DF2": {"program": "VASP, shifted towards our DFT code", "charge": -2, "energy_eV": 5.08}, "agreement": {"on_the_sign": "they agree", "spread_eV": 0.56, "spread_as_percent_of_the_mean_size": 10}}, "explaining_quantities": {"about": "These are for the first supercell, and the charges that came out stable, except those whose energy is only an estimate. Each functional relaxes from the last one's structure, and stops once it's predicted to gain under 8 meV more (16 in r²SCAN, after its first step), so distances may be a few hundredths of an Å off its own minimum, or still the last one's. One k-point can split bonds that should be equal, by as much as 6% for a soft centre in a narrow gap, and so a splitting of that size doesn't show a real distortion. A guest's move off its site may be false too. Orbitals are Kohn–Sham ones at the supercell's one k-point, which misses the band edges, and count from that functional's own valence-band top with no correction for the cell's charge, so they aren't transition levels. The nearest atoms needn't all be bonded.", "host_band_edges_on_r²SCAN+rVV10's_structure_with_the_mean_potentials_aligned": {"r²SCAN+rVV10": {"valence_band_top_eV": 0.0, "conduction_band_bottom_eV": 0.57}, "HSE06": {"valence_band_top_eV": -0.12, "conduction_band_bottom_eV": 0.61}}, "host_static_permittivity_in_r²SCAN_principal_values": [215.4, 215.4, 215.4], "r²SCAN+rVV10": {"moments_and_shares": "within VASP's atomic spheres", "nearest_atoms_of_the_replaced_atom_Å": {"Pb": [3.07, 3.07, 3.07, 3.07, 3.07, 3.07]}, "by_charge": {"-2": {"no_atom_moved_in_this_functional": true, "nearest_atoms_Å": {"Pb": [2.61, 2.62, 2.62, 2.63, 2.64, 2.64]}, "guest_off_its_site_Å": 0.0, "largest_move_of_a_host_atom_Å": 0.46, "the_cell's_moment_μB": 0, "highest_filled_orbital": {"eV": -0.19, "percent_on_the_guest": 7}, "lowest_empty_orbital": {"eV": 0.9, "percent_on_the_guest": 0}}}}, "HSE06": {"moments_and_shares": "Hirshfeld's and Voronoi's, in our DFT code", "nearest_atoms_of_the_replaced_atom_Å": {"Pb": [3.07, 3.07, 3.07, 3.07, 3.07, 3.07]}, "by_charge": {"-2": {"no_atom_moved_in_this_functional": true, "nearest_atoms_Å": {"Pb": [2.61, 2.62, 2.62, 2.63, 2.64, 2.64]}, "guest_off_its_site_Å": 0.0, "largest_move_of_a_host_atom_Å": 0.46, "the_cell's_moment_μB": 0, "highest_filled_orbital": {"eV": -0.25, "percent_on_the_guest": 8}, "lowest_empty_orbital": {"eV": 1.07, "percent_on_the_guest": 1}}}}, "DD-RSH-CAM": {"moments_and_shares": "Hirshfeld's and Voronoi's, in our DFT code", "nearest_atoms_of_the_replaced_atom_Å": {"Pb": [3.07, 3.07, 3.07, 3.07, 3.07, 3.07]}, "by_charge": {"-2": {"no_atom_moved_in_this_functional": true, "nearest_atoms_Å": {"Pb": [2.61, 2.62, 2.62, 2.63, 2.64, 2.64]}, "guest_off_its_site_Å": 0.0, "largest_move_of_a_host_atom_Å": 0.46, "the_cell's_moment_μB": 0, "highest_filled_orbital": {"eV": -0.28, "percent_on_the_guest": 8}, "lowest_empty_orbital": {"eV": 0.89, "percent_on_the_guest": 1}}}}}, "structure": {"host": {"relaxed_in": "r²SCAN+rVV10", "relaxed_by": "our DFT code", "cell": {"a": 6.141}, "sites": [["Pb", "4a", 0, 0, 0], ["Se", "4b", 0.5, 0.5, 0.5]], "starting_structure": "a measured one from the Crystallography Open Database"}, "defect_in_r²SCAN+rVV10": {"supercell_vectors_Å": [[9.211, 0.0, -9.211], [0.0, 9.211, -9.211], [9.211, 9.211, 0.0]], "the_16_nearest_atoms_from_the_guest_by_charge_Å": {"-2": [["Pb", 2.61, -0.01, -0.02], ["Pb", -0.01, 0.0, 2.62], ["Pb", 0.01, 0.0, -2.62], ["Pb", -2.63, 0.0, 0.01], ["Pb", 0.0, 2.64, -0.01], ["Pb", 0.0, -2.64, -0.01], ["Se", -3.06, 0.0, -3.07], ["Se", 3.07, 0.0, 3.06], ["Se", -3.06, -3.08, 0.01], ["Se", -0.01, -3.09, 3.06], ["Se", 0.02, -3.08, -3.07], ["Se", -0.01, 3.08, 3.06], ["Se", -3.06, 3.09, 0.01], ["Se", 0.02, 3.08, -3.07], ["Se", 3.07, 3.08, -0.02], ["Se", 3.07, -3.09, -0.02]]}}}, "notes": {"on all the methods": ["Charges from 0 to −2 were calculated, in a supercell of 54 atoms whose images lie 13.0 Å apart. There, at one mean-value k-point, away from Γ, VASP relaxed 41 defect structures with PBEsol, and then, with r²SCAN+rVV10, the best at each charge that the defect held. A relaxation stops, often at its first step in the second functional, once it is predicted to gain under 4 meV more in the first or 8 meV in the second (16 after its first step), and that gain is counted. One that runs out of steps may have up to 50 meV left. The size correction (after Kumagai and Oba) uses a static permittivity of over 200. Of the structures in PBEsol, 28 began from random distortions, at charges of 0, −1 and −2. Where PBEsol left other forms near the best there, the lowest few were relaxed in r²SCAN+rVV10 too. Last, four in PBEsol began from the best structure of a nearby charge. That stage found no clearly lower state that is counted. Since the first supercell's size can decide between close structures, one more of them, at a charge of −2, was relaxed in r²SCAN+rVV10 in a larger one too. No clearly lower state came of that.", "At a charge of −2, it has 6 Pb at 2.61 to 2.64 Å, where Se had 6 Pb at 3.07 Å.", "No run was made at a positive charge, since the search stops where PBEsol shows no level of the defect's own for more holes, so such a state isn't ruled out.", "Only the nearest neighbours are listed, so longer bonds may be left out.", "Every value leaves out spin–orbit coupling, which in r²SCAN+rVV10 narrows the host's gap by 0.54 eV (95%).", "The host was relaxed with its symmetry kept. On a coarser k-mesh that both codes took, VASP's gap with the supercell's PAW files differs from our DFT code's in HSE06 by +0.020 eV (+2.7%), and in DD-RSH-CAM by +0.061 eV (+11.4%). The conduction-band bottom is set by our DFT code's gap, so depths below it from VASP's cells would change by as much against VASP's own.", "DD-RSH-CAM's share of exact exchange comes from the electronic permittivity in r²SCAN, and wasn't made self-consistent. Fitted to the screening in the random-phase approximation on r²SCAN's bands, its inverse range is 1.19 Å⁻¹.", "Spin–orbit coupling closes the host's gap in r²SCAN, or nearly does, and may invert its bands, so that gap's change may understate how far the edges move.", "The search can still miss a lower structure. In 91 settled defects of a random sample, twelve further random starting structures at each charge that they held lowered the least energy at some Fermi level by over 0.1 eV in 11, in r²SCAN's first supercell. The median of those falls was 0.4 eV (17% of the gap), and the largest 1.9 eV. Counting unstable charges too, 27 of 424 states fell by over 0.1 eV. This record's values include no such further random structures.", "To scale any error here, 0.1 eV is 14% of this crystal's gap in HSE06. The tests and other runs of ours that the methods' notes cite mostly used earlier builds of the programs."], "on r²SCAN+rVV10": ["Aligned by the mean electrostatic potential, HSE06's valence-band top lies 0.12 eV below r²SCAN+rVV10's, and its conduction-band bottom 0.03 eV above r²SCAN+rVV10's, whose gap is 0.57 eV with the supercell's settings. Unless it is said below, a deep level stays put while those edges move, so its depth changes by that edge's shift.", "With r²SCAN+rVV10, VASP also relaxed the states that are stable or nearly so in a larger supercell, of 128 atoms whose images lie 17.4 Å apart, and corrected them likewise. That changed their energies by +0.26 eV at 0, +0.12 eV at −1 and −0.04 eV at −2. In that cell they and the perfect crystal were last relaxed with four k-points in place of one, which by itself changed their energies by up to 0.01 eV, except that a state with a trapped or a widely spread carrier kept one, and takes that change from a state without it. The results include those changes, while the structures are the first cell's. Any other charge takes the change of the nearest one that was repeated. Counting from the valence-band top, the first cell alone gave (0/−1) shallow, under 0.01 eV from the valence-band top by a hydrogen-like model; (−1/−2) shallow, under 0.01 eV from the valence-band top by a hydrogen-like model.", "The level (0/−1) is shallow: no deeper state of its hole was found by a search that began in PBEsol, and a hydrogen-like model with a calculated band mass of 0.15 free-electron masses binds it by under 0.01 eV. The level (−1/−2) is shallow: no deeper state of its hole was found by a search that began in PBEsol, and a hydrogen-like model with a calculated band mass of 0.15 free-electron masses binds it by under 0.01 eV.", "The chemical potentials rest on energies at 0 K in r²SCAN+rVV10, by our DFT code, of the elements, the host and any competing phases, each relaxed within its symmetry and searched for lower magnetic states in small cells. Those phases were picked from lists of known and predicted crystals by earlier calculations and learned potentials' estimates, so one may have been missed. Unmeasured cells that seem to be only the host with a little of the guest weren't counted."], "on HSE06": ["Our DFT code then relaxed the perfect cell and three of the defect's structures in HSE06, on the same lattice but without dispersion forces. The perfect cell's atoms hardly moved. The valence-band top is the perfect cell's highest level, moved by HSE06's step from its k-point to the true top, and the gap of 0.7 eV is HSE06's by our DFT code.", "At each structure's end our DFT code searched for a lower electronic state, with the net spin free. The atoms were held in that search, so it can miss a state that is lower only once they have moved. For the states that count it found none more than 0.03 eV lower.", "With r²SCAN+rVV10, VASP also relaxed the states that are stable or nearly so in a larger supercell, of 128 atoms whose images lie 17.4 Å apart, and corrected them likewise. That changed their energies by +0.26 eV at 0, +0.12 eV at −1 and −0.04 eV at −2. In that cell they and the perfect crystal were last relaxed with four k-points in place of one, which by itself changed their energies by up to 0.01 eV, except that a state with a trapped or a widely spread carrier kept one, and takes that change from a state without it. HSE06 wasn't run in that cell, and its energies at those charges are given the same changes. Any other charge takes the change of the nearest one that was repeated.", "As the Fermi level rises through the gap, the defect's charge goes from 0 to −1, then −2. (0/−1) is shallow: no deeper state of its hole was found, and a hydrogen-like model with a calculated band mass of 0.15 free-electron masses binds it by under 0.01 eV. (−1/−2) is shallow: no deeper state of its hole was found, and a hydrogen-like model with a calculated band mass of 0.15 free-electron masses binds it by under 0.01 eV. No positive state was found to be stable in the gap.", "Counting from the valence-band top, the study from r²SCAN+rVV10's energies, in the same gap, has (0/−1) shallow, under 0.01 eV from the valence-band top by a hydrogen-like model; (−1/−2) shallow, under 0.01 eV from the valence-band top by a hydrogen-like model.", "At a charge of 0 it can rearrange, but the best such structure that was found misses being stable by 0.33 eV where it comes nearest: it has 4 Pb at 2.35 to 2.50 Å, where Se had 6 Pb at 3.07 Å (of which 2 Pb are now 3.36 Å away), and lies 0.3 Å off the site, and 2 Pb atoms have moved 0.8 Å towards the defect's site.", "The defect's own relaxation in HSE06 gained 0.06 eV at 0, 0.02 eV at −1 and 0.00 eV at −2.", "A shallow level's depth isn't the hybrid's own, since the model takes the mass and permittivity that the study in r²SCAN used."], "on DD-RSH-CAM": ["Our DFT code then relaxed the perfect cell and three of the defect's structures in DD-RSH-CAM, on the same lattice but without dispersion forces. The perfect cell's atoms hardly moved. The valence-band top is the perfect cell's highest level, moved by DD-RSH-CAM's step from its k-point to the true top, and the gap of 0.5 eV is DD-RSH-CAM's by our DFT code. DD-RSH-CAM's share of exact exchange falls from 100% at short range to 6% at long range, which is the inverse of the crystal's electronic permittivity, and is half way between at 0.4 Å.", "At each structure's end our DFT code searched for a lower electronic state, with the net spin free. The atoms were held in that search, so it can miss a state that is lower only once they have moved. For the states that count it found none more than 0.03 eV lower.", "With r²SCAN+rVV10, VASP also relaxed the states that are stable or nearly so in a larger supercell, of 128 atoms whose images lie 17.4 Å apart, and corrected them likewise. That changed their energies by +0.26 eV at 0, +0.12 eV at −1 and −0.04 eV at −2. In that cell they and the perfect crystal were last relaxed with four k-points in place of one, which by itself changed their energies by up to 0.01 eV, except that a state with a trapped or a widely spread carrier kept one, and takes that change from a state without it. DD-RSH-CAM wasn't run in that cell, and its energies at those charges are given the same changes. Any other charge takes the change of the nearest one that was repeated.", "As the Fermi level rises through the gap, the defect's charge goes from 0 to −1, then −2. (0/−1) is shallow: no deeper state of its hole was found, and a hydrogen-like model with a calculated band mass of 0.15 free-electron masses binds it by under 0.01 eV. (−1/−2) is shallow: no deeper state of its hole was found, and a hydrogen-like model with a calculated band mass of 0.15 free-electron masses binds it by under 0.01 eV. No positive state was found to be stable in the gap.", "Counting from the valence-band top, the study from r²SCAN+rVV10's energies, in HSE06's gap of 0.7 eV, has (0/−1) shallow, under 0.01 eV from the valence-band top by a hydrogen-like model; (−1/−2) shallow, under 0.01 eV from the valence-band top by a hydrogen-like model.", "The defect's own relaxation in DD-RSH-CAM gained 0.01 eV at 0, 0.00 eV at −1 and 0.00 eV at −2.", "A shallow level's depth isn't the hybrid's own, since the model takes the mass and permittivity that the study in r²SCAN used."]}, "run_times": ["HSE06 single point, with a search for lower states, in our DFT code (54 atoms): 526 s on 8 vCPUs (AMD EPYC).", "HSE06 relaxation, with a search for lower states, in our DFT code, 4 runs (54 atoms): 177 to 1,293 s each on 8 vCPUs (AMD EPYC, Intel Xeon).", "HSE06 band edges of the host in our DFT code (2 atoms): 6 s on 16 vCPUs (AMD EPYC).", "DD-RSH-CAM single point, with a search for lower states, in our DFT code (54 atoms): 968 s on 8 vCPUs (Intel Xeon).", "DD-RSH-CAM relaxation, with a search for lower states, in our DFT code, 4 runs (54 atoms): 617 to 2,132 s each on 8 vCPUs (AMD EPYC, Intel Xeon).", "DD-RSH-CAM band edges of the host in our DFT code (2 atoms): 7 s on 16 vCPUs (AMD EPYC).", "HSE06 single point of a reference in our DFT code, 2 runs (3 to 4 atoms): 16 to 19 s each on 8 vCPUs (AMD EPYC).", "r²SCAN+rVV10 single point, with a search for lower states, in our DFT code, 2 runs (54 atoms): 60 to 160 s each on 8 vCPUs (AMD EPYC, Intel Xeon).", "r²SCAN+rVV10 single point of a reference in our DFT code, 2 runs (3 to 4 atoms): 3 to 10 s each on 8 vCPUs (AMD EPYC, Intel Xeon)."]}